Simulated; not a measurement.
{"formula": "InSnBi", "space_group": "R3m", "property": "relaxed structure and formation energy", "method": {"name": "r²SCAN+rVV10", "program": "dft"}, "notes": ["The values with spin–orbit coupling rest on a further run, with no atom moved. All the others leave it out.", "The hull is built from a list of measured and predicted phases of these elements, in the same method. Most of those were relaxed by a learned potential and then loosely by DFT, which in a few left the potential's cell as it was.", "Without spin–orbit coupling, which lowers free atoms of Tl, Pb, Bi and Po, the cohesive energy is too high.", "The states at the Fermi level are averaged over about 0.1 eV.", "The formation energy is relative to fcc In, grey Sn and rhombohedral Bi.", "Our list of phases has no other structure of this formula, so none was compared."], "structure": {"cell": {"a": 4.287, "c": 17.428}, "sites": [["In", "3a", 0, 0, 0], ["Sn", "3a", 0, 0, 0.2227], ["Bi", "3a", 0, 0, 0.7856]], "relaxed_in": "r²SCAN+rVV10", "before_relaxation": {"source": "a calculated one from the Alexandria database", "space_group": "Cm", "cell": {"a": 7.587, "b": 4.3, "c": 6.505, "beta": 112.14}, "sites": [["In", "2a", 0, 0, 0], ["Sn", "2a", 0.2164, 0, 0.6592], ["Bi", "2a", 0.7901, 0, 0.3634]]}}, "values": {"formation_energy_eV_per_atom": 0.084, "energy_above_hull_meV_per_atom": 111, "cohesive_energy_eV_per_atom": 2.8, "band_gap_eV": 0.0, "states_at_fermi_level_per_eV_per_atom": 0.44, "unenhanced_sommerfeld_coefficient_mJ_per_K2_per_mol_of_atoms": 1.04, "density_g_per_cm3": 7.95, "volume_Å3_per_atom": 30.82, "magnetic_order": "none", "formation_energy_with_spin_orbit_eV_per_atom": 0.087, "band_gap_with_spin_orbit_eV": 0.0, "states_at_fermi_level_with_spin_orbit_per_eV_per_atom": 0.44, "dimensions_of_bonding": 3, "is_polar": true, "nearest_neighbours_Å": {"Sn–Bi": 3.07, "In–Sn": 3.14}, "neighbours": {"In": "3 Sn at 3.14 Å and 3 Bi at 3.23 Å", "Sn": "3 Bi at 3.07 Å and 3 In at 3.14 Å", "Bi": "3 Sn at 3.07 Å and 3 In at 3.23 Å"}, "lowest_mixture_of_other_formulas": [{"formula": "InBi", "space_group": "F-43m", "share_of_atoms": 0.667, "formation_energy_eV_per_atom": -0.04, "structure_is_from": "the Materials Project"}, {"formula": "Sn", "share_of_atoms": 0.333}], "energy_above_that_mixture_meV_per_atom": 111}, "notes_on_the_results": {"notes": ["DFT reaches this structure both by itself and after a learned potential has taken the relaxation's first steps. No distortion of lower symmetry was looked for, except any that an order of spins or orbitals brings, so the crystal may be unstable against one.", "The crystal's relaxation began in space group Cm with 3 atoms in the primitive cell, and ended within 0.03 Å of the higher symmetry of space group R3m.", "The InBi in the mixture lies 13 meV per atom below a measured form, which is in space group P4/nmm (COD 9008957).", "No lower state came from starting with parallel or opposed spins."], "on_the_method": {"known_error": "On compounds with a large volume per atom in our tests, it missed measured formation enthalpies by 0.06 eV per atom and volumes by 1.7% on average. Its competing phases and elements may have used any of our builds. Put on one zero, their energies agreed within 0.13 meV per atom in nine of ten, but about one magnetic run in fifty ended in another state."}}, "run_times": {"relaxation_and_ground_state": ["The learned potential PET-MAD, first guess at the structure, which DFT may not use (3 atoms): 13 s on 4 vCPUs (Intel Xeon).", "r²SCAN+rVV10 single point, 8 runs: from 12 s (3 atoms, 384 k-points, light settings) to 28 s (3 atoms, 320 k-points, spin-polarised, light settings) on 4 vCPUs (Intel Xeon), summing to 2.4 min.", "r²SCAN+rVV10 single point, 4 runs (6 atoms, spin-polarised, light settings): from 10 s to 13 s (both of those: 192 k-points) on 16 vCPUs (Intel Xeon), summing to 44 s.", "r²SCAN+rVV10 relaxation, 2 runs (3 atoms): 18 s (400 k-points, 8 steps) and 48 s (2,268 k-points, 7 steps) on 16 vCPUs (Intel Xeon).", "r²SCAN+rVV10 relaxation, 2 runs (3 atoms): 19 s (192 k-points, 5 steps) and 24 s (160 k-points, 9 steps) on 4 vCPUs (Intel Xeon).", "r²SCAN+rVV10 single point with band energies (3 atoms, 500 k-points, bands at 636 k-points): 19 s on 16 vCPUs (Intel Xeon).", "r²SCAN+rVV10 single point with density of states (3 atoms, 1,568 k-points): 19 s on 16 vCPUs (Intel Xeon).", "r²SCAN+rVV10+SOC single point with density of states (3 atoms, 1,568 k-points): 54 s on 16 vCPUs (Intel Xeon).", "Together these used 67 vCPU-minutes."]}}